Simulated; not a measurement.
{"formula": "LiScI4", "space_group": "C2/m", "property": "one free layer's structure and bands, and the energy to peel it off the crystal", "method": {"name": "r²SCAN+rVV10, with HSE06 for the gap that is marked so", "program": "dft", "known_error": "In our tests its exfoliation energies lay within the wide scatter of measurements for three crystals and 35% under the one measurement for a fourth, the gaps of 11 monolayers were on average a fifth narrower than tunnelling spectra give on a substrate (which itself narrows them), and the ionisation energies of three dichalcogenides were within 0.15 eV of the usual values on a substrate, so that with the narrow gaps their affinities came out 0.4 to 0.6 eV too large, while wide-gap BN's ionisation energy was 1.5 eV too small. Those tests were all without HSE06."}, "notes": ["X lies along the layer's a, and Y along its b.", "The layer's other figures leave out spin–orbit coupling.", "The shortest contact between the crystal's layers is I–I.", "The layer was relaxed with about 14 Å of vacuum between its images, keeping its symmetry, and wasn't tested for distortions or unstable vibrations. Its cell is converged to about 0.3% by its stress, with any steps made between relaxations in fixed cells.", "The space group and the ground state are the bulk crystal's, as are the sizes of the errors in the later notes, though their warnings about the method hold for the layer too.", "The remaining notes are on the crystal's structure and ground state.", "The gap of a halide in r²SCAN+rVV10 is typically 25 to 35% too narrow, by our tests.", "With spin–orbit coupling a gap in r²SCAN+rVV10 is usually too narrow, so it needn't be nearer the real one than the gap without."], "caution": "Some of these results are doubtful; see the notes after them.", "values": {"exfoliation_energy_meV_per_Å2": 12.2, "exfoliation_energy_meV_per_atom": 61, "exfoliation_energy_from_a_better_stacking_meV_per_Å2": 12.8, "layer_band_gap_eV": 1.88, "layer_gap_is_direct": null, "layer_least_direct_gap_eV": 1.89, "layer_least_direct_gap_at": "Y", "layer_band_gap_hse06_eV": 2.6, "layer_band_gap_with_spin_orbit_eV": 1.62, "layer_ionisation_energy_eV": 6.42, "layer_electron_affinity_eV": 4.54, "layer_magnetic_order": "none", "layer_thickness_between_outermost_nuclei_Å": 3.42, "layer_strain_when_freed_percent": 0.0, "layer_spacing_in_the_crystal_Å": 6.81, "shortest_contact_between_layers_Å": 4.19}, "structure": {"free_layer": {"layer_group_in_its_standard_setting": "p2/m11", "cell": {"a": 4.155, "b": 7.219, "gamma": 90.0}, "columns": ["element", "x", "y", "height_Å"], "atoms": [["Li", 0.0, 0.0, 0.0], ["Sc", 0.5, 0.5, 0.0], ["I", 0.0, 0.3408, -1.709], ["I", 0.5, 0.8224, -1.624], ["I", 0.5, 0.1776, 1.624], ["I", 0.0, 0.6592, 1.709]], "relaxed_in": "r²SCAN+rVV10"}, "bulk_crystal": {"cell": {"a": 15.391, "b": 4.155, "c": 7.219, "beta": 117.82}, "sites": [["Li", "2a", 0, 0, 0], ["Sc", "2d", 0, 0.5, 0.5], ["I", "4i", 0.1257, 0, 0.784], ["I", "4i", 0.3813, 0, 0.7043]], "relaxed_in": "r²SCAN+rVV10", "starting_structure": "a calculated one from the Alexandria database"}}, "ground_state": {"method": "r²SCAN+rVV10", "program": "dft", "energy_above_hull_meV_per_atom": 11, "magnetic_order": "none"}, "notes_on_the_results": {"notes": ["By an estimate from runs of rigid layers, the crystal would gain 0.6 meV/Å² by sliding its layers to another stacking.", "The layer's gap comes out indirect, with its valence top at Y and its conduction bottom at Γ, but by under 0.1 eV, too little for the method to settle.", "In HSE06, by the DFT code, at the same positions and without spin–orbit coupling, the layer's gap is 2.60 eV, direct or nearly so. The crystal's gap in HSE06 is 2.54 eV.", "In the DFT code's r²SCAN+rVV10, the layer's gap is 1.62 eV with spin–orbit coupling and 1.88 eV without."]}, "run_times": {"this_property": ["r²SCAN+rVV10 single point, 10 runs (6 atoms): from 10 s to 30 s (both of those: 96 k-points) on 4 vCPUs (Intel Xeon), summing to 3.0 min.", "r²SCAN+rVV10 relaxation in a fixed cell, 3 runs (6 atoms, 24 k-points, cell with vacuum): from 16 s (4 steps) to 20 s (6 steps) on 4 vCPUs (Intel Xeon), summing to 55 s.", "r²SCAN+rVV10 single point with band energies, 4 runs (6 atoms, cell with vacuum): from 10 s (16 k-points, bands at 46 k-points) to 28 s (24 k-points, bands at 51 k-points) on 16 vCPUs (Intel Xeon), summing to 74 s.", "HSE06 single point with band energies, 2 runs (6 atoms): 19 s (48 k-points, bands at 2 k-points) and 31 s (18 k-points, bands at 5 k-points, cell with vacuum) on 16 vCPUs (Intel Xeon).", "r²SCAN+rVV10+SOC single point with band energies, 2 runs (6 atoms, 12 k-points, cell with vacuum): 15 s (with a search for the band edges over many further k-points) and 16 s (bands at 14 k-points) on 16 vCPUs (Intel Xeon).", "Together these used 57 vCPU-minutes."]}}